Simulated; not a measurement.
{"formula": "Rh2Zn3Sn2", "space_group": "P6_3/mmc", "property": "electric field gradients and quadrupole couplings", "method": {"name": "r²SCAN", "program": "dft", "known_error": "In our tests on 74 crystals, 83 quadrupole couplings of various elements lay typically 10% from the measured ones, and within 25% four times in five, though small ones can be far off."}, "notes": ["The gradients are for atoms at rest. Vzz is the tensor's principal value of largest size. A coupling is the size of eQVzz/h, for the isotope's tabulated quadrupole moment Q (Stone, IAEA, INDC(NDS)-0833, 2021). A site's number counts its element's sites in the structure's order.", "Spin–orbit coupling is left out, which can move the gradients at and beside Sn. In our tests it moved some heavy elements' by next to nothing, and Bi's in Bi₂Se₃ by over half."], "caution": "Some of these results are doubtful; see the notes after them.", "structure": {"cell": {"a": 4.258, "c": 15.528}, "sites": [["Rh", "2a", 0, 0, 0], ["Rh", "2c", "1/3", "2/3", 0.25], ["Zn", "2d", "1/3", "2/3", 0.75], ["Zn", "4e", 0, 0, 0.1681], ["Sn", "4f", "1/3", "2/3", 0.0736]], "relaxed_in": "r²SCAN", "starting_structure": "a calculated one, made by putting other elements into a structure from the Materials Project or the Crystallography Open Database and relaxing it with the learned potential PET-OMat"}, "values": {"sites": {"Rh1": {"Vzz_1e21_V_per_m2": -6.97, "asymmetry": 0.0}, "Rh2": {"Vzz_1e21_V_per_m2": -2.01, "asymmetry": 0.0}, "Zn1": {"Vzz_1e21_V_per_m2": 10.6, "asymmetry": 0.0, "Vzz_axis": "along c", "isotope": "67Zn", "quadrupole_coupling_size_MHz": 31.3, "highest_NQR_line_MHz": 9.39}, "Zn2": {"Vzz_1e21_V_per_m2": -4.86, "asymmetry": 0.0, "Vzz_axis": "along c (along its bonds to Rh and Zn)", "isotope": "67Zn", "quadrupole_coupling_size_MHz": 14.3, "highest_NQR_line_MHz": 4.3}, "Sn": {"Vzz_1e21_V_per_m2": -2.16, "asymmetry": 0.0}}}, "ground_state": {"method": "r²SCAN", "program": "dft", "energy_above_hull_meV_per_atom": 35, "magnetic_order": "none"}, "notes_on_the_results": {"notes": ["At Rh1, Rh2 and Sn, a coarser mesh of k-points may change the gradient by up to a quarter, or by 0.04 × 10²¹ V/m² where it is small."]}, "run_times": {"this_property": ["r²SCAN single point with electric field gradients (14 atoms, 900 k-points): 16 s on 16 vCPUs (AMD EPYC).", "r²SCAN single point with electric field gradients (14 atoms, 576 k-points): 30 s on 4 vCPUs (AMD EPYC).", "Together these used 6.3 vCPU-minutes."]}}